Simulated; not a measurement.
{"property": "adsorption energy", "adsorbate": "RuCp2", "adsorbate_name": "bis(cyclopentadienyl)ruthenium", "adsorbate_formula": "C10H10Ru", "surface": "bare Nb(110)", "series": ["Adsorption of RuCp2 on the close-packed faces of bare metals, changing the metal"], "definition": "The energy of the slab with one adsorbate, less those of the relaxed clean slab and the free adsorbate, so that a negative one means binding. It has no zero-point, thermal or spin–orbit term.", "method": "Plane-wave PAW DFT, with a dipole correction and Gaussian smearing of 0.2 eV, extrapolated to none. r²SCAN+rVV10 relaxed the slabs at a cutoff of 570 eV with a Γ-centred 3×3 mesh. rev-vdW-DF2 and vdW-DF2 each relaxed the lowest structure and its references again, with no search of its own (so a looser form may be lower in it) and with the slab scaled to its own lattice, at 510 eV (570 for vdW-DF2). The free adsorbate is in a box, at Γ with 0.01 eV of smearing, relaxed from a conformer that the learned potential OrbMol chose. The DFT code's cutoffs are the middle of a smooth edge, and its single points have its search for lower electronic states. The slab's runs have no spin, and that with the adsorbate was tested for a magnetic state.", "slab": "The slab was cut from the bulk crystal, with 4 atomic layers. The lowest 2 are held at the bulk's places. Its cell has 64 Nb, and one adsorbate on one side, which is 0.81 per nm².", "search": "The learned potential PET-MAD with D3 and another learned potential proposed poses from 240 starts and 48 further moves. DFT took a few steps in 14 trials, and went on to relax 2. The search was for the whole molecule, and didn't look for its reactions, whose products may lie much lower. A further search with PET-MAD, from 80 more starts, let the molecule's ligands slip on its metal, and DFT's trials include its best whole poses. Starts were put in contact, so a barrier may lie between the gas and a structure here.", "known_errors": "Against 16 measured energies of NH₃ and small organic molecules on Cu, Ag, Au and Pt, r²SCAN+rVV10 failed our check. It missed them by 0.22 eV on average (31% of their mean), always binding too strongly, and changes between like cases by 0.22 eV (42%). The other methods' errors in the energies were 11% in rev-vdW-DF2, 34% in vdW-DF2 and 55% in RPBE (4 cases). None of those adsorbates had Ru. Against the RPA on its own structures, on Cu, Ru, Mo and TiN, r²SCAN+rVV10 bound molecules more strongly by 0.42 eV on average (44%, in 38 cases), and atoms and radicals by 0.45 eV (12%, in 17). rev-vdW-DF2 did so by 21% and 13%. In 70 random cases, two searches that were at least as thorough as this one differed by over 0.05 eV in five (by up to 1.2 eV, or about 50%), and in a sixth only one of them found a minimum with the molecule whole. So a lower structure is missed in a few per cent or more. In 25 cases, 1.3 to 2 times the area moved the energy by 0.02 eV on average (1%), and 0.19 at most. On ten metallic faces two more held layers moved CO's and O's energies by 0.06 eV on average (2%), and by 0.13 at most.", "notes": ["A ligand has slipped or loosened, so that 7 of the molecule's 10 Ru–C bonds are still near a normal length."], "doubts": ["Some of these results are doubtful; see the notes after them."], "adsorption_energy_eV": {"r²SCAN+rVV10": -3.36, "rev-vdW-DF2": -2.91, "vdW-DF2": -1.8}, "agreement": "The 3 functionals agree on the sign. They span 1.56 eV, or 46% of r²SCAN+rVV10's value.", "in_r²SCAN+rVV10": {"geometry": {"about": "A bond here is a distance within 0.4 Å of the sum of two covalent radii, or 0.3 Å with H.", "binding": "Its Ru is bonded to 4 Nb of the surface; 3 of its C are each bonded to 2 Nb of the surface; 3 of its C are each bonded to 1 Nb of the surface. Within the adsorbate 3 Ru–C bonds opened.", "bonds_to_the_surface": {"adsorbate Ru (which had bonds to 10 C) to surface Nb": {"ang": [2.6, 2.62, 2.9, 3.15], "bond_index_ICOBI": [0.67, 0.63, 0.34, 0.19]}, "adsorbate C (which had bonds to 2 C, 1 H and 1 Ru) to surface Nb": {"ang": [2.27, 2.3, 2.34, 2.38, 2.42, 2.49, 2.51, 2.57, 2.71], "bond_index_ICOBI": [0.41, 0.39, 0.38, 0.33, 0.32, 0.28, 0.3, 0.2, 0.15]}}, "height_of_its_lowest_C_over_the_outermost_Nb_ang": 1.87, "its_most_changed_bonds_free_and_adsorbed_ang": {"Ru–C": [[2.177, 4.253], [2.177, 3.673], [2.177, 3.41], [2.177, 2.387]], "C–C": [[1.429, 1.54], [1.429, 1.515], [1.429, 1.505], [1.429, 1.503]], "C–H": [[1.079, 1.105], [1.079, 1.093], [1.079, 1.093], [1.079, 1.093]]}, "largest_move_in_the_slab_but_for_H_ang": {"Nb": 0.29}, "shortest_distance_to_its_periodic_images_ang": 3.71}, "parts_of_the_energy_eV": {"straining_the_slab": 0.67, "straining_the_adsorbate": 7.67, "between_its_periodic_images_without_the_slab": -0.02, "joining_the_two_in_those_shapes": -11.68}, "rVV10's_term_within_the_whole_eV": -0.96, "bader_charges_e": {"net_on_the_adsorbate's_atoms": -2.2, "at_its_closest_bonds_before_and_after": {"adsorbate Ru (which had bonds to 10 C)": [0.67, -0.12], "adsorbate C (which had bonds to 2 C, 1 H and 1 Ru)": [-0.11, -0.43], "surface Nb": [-0.11, 0.55]}}, "dipole_of_the_free_adsorbate_debye": 0.0, "work_function_clean_and_covered_eV": [4.67, 3.52], "d_band_centre_of_the_clean_site_from_the_fermi_level_eV": {"Nb": 0.98}, "other_relaxed_structures": [{"binding": "Its Ru is bonded to 4 Nb of the surface; 1 of its C is bonded to 2 Nb of the surface; 2 of its C are each bonded to 3 Nb of the surface; 4 of its C are each bonded to 1 Nb of the surface; 3 of its H are each bonded to 1 Nb of the surface. Within the adsorbate 2 Ru–C bonds opened.", "closest_bonds": ["adsorbate Ru (which had bonds to 10 C) to surface Nb, 2.66 Å", "adsorbate Ru (which had bonds to 10 C) to surface Nb, 2.81 Å"], "energy_from_the_same_zero_eV": -3.31}], "structure": {"about": "In Å, from the slab's nearest atom, with z along the outward normal.", "cell_ang": [[11.411, 0.0, 0.0], [-3.804, 10.758, 0.0], [0.0, 0.0, 28.0]], "adsorbate": ["Ru 0.04 -4.38 2.21", "C -0.71 -5.84 3.94", "C 0.18 -4.88 4.49", "C 1.45 -5.01 3.85", "C 1.33 -6.05 2.88", "C -0.01 -6.57 2.96", "H -1.74 -5.98 4.21", "H -0.07 -4.15 5.25", "H 2.34 -4.43 4.05", "H 2.19 -6.53 2.37", "H -0.39 -7.46 2.47", "C -1.10 -0.29 1.99", "C 0.27 -0.98 2.03", "C 0.07 -2.29 2.75", "C -1.36 -2.60 2.69", "C -2.10 -1.40 2.14", "H -1.20 0.55 2.69", "H 1.05 -0.38 2.50", "H 0.62 -2.35 3.69", "H -1.86 -3.11 3.50", "H -3.01 -1.19 2.72"], "nearest_atoms_of_the_slab": ["Nb 0.00 0.00 0.00", "Nb -2.80 -0.18 0.27", "Nb 1.90 -5.52 0.28", "Nb -1.96 -2.90 0.29", "Nb 0.93 -2.76 0.38", "Nb -0.10 -8.17 -0.01", "Nb -1.03 -5.53 0.11", "Nb 2.81 -8.15 0.08", "Nb 2.88 -0.14 0.08", "Nb 4.76 -5.55 0.11", "Nb -4.83 -2.77 0.07", "Nb -2.97 -8.15 0.07"]}}, "as_the_other_functionals_relaxed_it": {"rev-vdW-DF2": {"lattice_longer_by_percent": 0.0, "bond_from_its_Ru_to_Nb_ang": 2.62}, "vdW-DF2": {"lattice_longer_by_percent": 2.6, "binding": "Its Ru is bonded to 4 Nb of the surface; 3 of its C are each bonded to 2 Nb of the surface; 2 of its C are each bonded to 1 Nb of the surface. Within the adsorbate 4 Ru–C bonds opened.", "bond_from_its_Ru_to_Nb_ang": 2.57}}, "orbital_levels_from_the_vacuum_eV": {"about": "An empty level within 1.2 eV of the vacuum is left out.", "r²SCAN+rVV10": {"free_adsorbate": {"highest_filled": -4.82}}}, "notes_on_the_results": {"doubts": ["It counts as whole, but has 3 Ru–C bonds stretched by over 18%, and so has gone part of the way to a reaction."]}, "runs_below": "They are those on the slab with its adsorbate, and any that ran out of memory. The references' had like inputs, and are left out with their warnings. The first steps were stopped after six on purpose, which the DFT code can call a failure.", "run_times": ["relaxations with a learned potential, and not DFT (85 atoms): 37 s on one shared H100.", "search for poses with the learned potential PET-MAD-S 1.6.0 and D3, 2 runs (85 atoms): 691 to 695 s each on 16 vCPUs (Intel Xeon).", "r²SCAN+rVV10 first steps from several poses in the DFT code, 4 runs (85 atoms): 801 to 3,828 s each on 8 vCPUs (AMD EPYC, Intel Xeon).", "r²SCAN+rVV10 relaxation, 2 runs (85 atoms): 1,291 to 1,982 s each on 8 vCPUs (Intel Xeon).", "r²SCAN+rVV10 single point, 2 runs (85 atoms): 327 to 1,877 s each on 16 vCPUs (Intel Xeon).", "rev-vdW-DF2 relaxation (85 atoms): 596 s on 8 vCPUs (Intel Xeon).", "rev-vdW-DF2 single point (85 atoms): 99 s on 16 vCPUs (Intel Xeon).", "run in the DFT code that needed more memory: 221 s on 8 vCPUs (Intel Xeon).", "vdW-DF2 relaxation (85 atoms): 1,158 s on 16 vCPUs (Intel Xeon).", "vdW-DF2 single point (85 atoms): 130 s on 16 vCPUs (Intel Xeon)."]}